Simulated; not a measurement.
{"formula": "Ca3MgO4", "space_group": "Pmmm", "property": "spin–orbit splittings at the band edges", "method": {"name": "r²SCAN with spin–orbit coupling", "program": "dft", "known_error": "In our tests on 11 semiconductors with no atom heavier than tellurium, r²SCAN's split-off energies were typically 5% under the measured ones (in Carrier and Wei, arXiv:cond-mat/0403409), while its gaps are usually too narrow, and its spin splittings have had only one test against measurement (Sakano et al., arXiv:1205.3005)."}, "notes": ["The bands, and so the gap, were made self-consistent with spin–orbit coupling, with no atom moved.", "The crystal has an inversion, which with time reversal keeps every level twofold, so no band's spins are split.", "Coordinates of k are in the reciprocal axes of the conventional cell.", "The remaining notes are on the crystal's structure and ground state.", "The gap in r²SCAN is typically 20 to 30% too narrow, by our tests."], "structure": {"cell": {"a": 3.284, "b": 4.7, "c": 6.607}, "sites": [["Ca", "1a", 0, 0, 0], ["Ca", "2t", 0.5, 0.5, 0.2577], ["Mg", "1c", 0, 0, 0.5], ["O", "1e", 0, 0.5, 0], ["O", "1g", 0, 0.5, 0.5], ["O", "2s", 0.5, 0, 0.2707]], "relaxed_in": "r²SCAN", "starting_structure": "a calculated one from the Open Quantum Materials Database"}, "values": {"r²SCAN_gap_without_the_coupling_eV": 4.49, "r²SCAN_gap_with_the_coupling_eV": 4.48, "valence_top_at": "Γ", "conduction_bottom_at": "zone-boundary point k = (0.5, 0, 0)", "valence_spin_splitting_meV": 0, "valence_spin_splitting_coefficient_α_eV_Å": 0, "conduction_spin_splitting_meV": 0, "conduction_spin_splitting_coefficient_α_eV_Å": 0}, "ground_state": {"method": "r²SCAN", "program": "dft", "energy_above_hull_meV_per_atom": 85, "magnetic_order": "none"}, "notes_on_the_results": {"notes": ["Without the coupling, the valence edge at Γ has three levels within 21 meV. With it, the second pair of levels there lies 13 meV lower than the first, and the third 50 meV lower. The closest fit to one threefold level has a split-off energy of 40 meV. That doesn't count as a value, since unrelated levels can fit so small an energy by chance.", "Without the coupling, the conduction edge isn't a threefold level that lies clear of the other bands, so it gets no split-off energy."]}, "run_times": {"this_property": ["r²SCAN+SOC single point with band energies (8 atoms, 96 k-points, with a search for the band edges over many further k-points): 6 s on 16 vCPUs (AMD EPYC)."]}}